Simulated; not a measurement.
{"formula": "La5V3O7Se6", "space_group": "Pmmn", "property": "dielectric response", "method": {"name": "PBEsol+U (U = 2.4 eV on V) perturbation theory, at 0 K", "program": "dft", "known_error": "In our tests of PBEsol on magnetic insulators, nearly all with a U, the electronic permittivity was typically 17% above the measured one (17 crystals, whose mean errors ran from 5 to 40%), and the static one typically 15% off, mostly too high, and at worst by about 43% (19, many measured at room temperature)."}, "notes": ["HSE06, or a U, can also open a gap in a crystal that is really a metal, and an insulator's response then doesn't apply to it.", "The remaining notes are on the crystal's structure and ground state.", "One compound that might be among its lowest competing phases, La₁₃V₇O₁₅Se₁₆ (space group Cmc2_1, with 102 atoms in its primitive cell), went uncalculated, so the energy above the hull may be too low.", "Without a U, r²SCAN can turn an insulating oxide or halide with moments into a metal.", "r²SCAN can give a metal moments that are too large, or that the real one lacks, and can choose the wrong order."], "caution": "Some of these results are doubtful; see the notes after them.", "values": {"static_permittivity": null, "electronic_permittivity": null, "ionic_permittivity": null, "refractive_index": null, "principal_refractive_indices": null, "birefringence": null, "reflectance_below_the_gap": null, "electronic_polarisability_Å3_per_formula_unit": null, "static_permittivity_tensor": null, "electronic_permittivity_tensor": null, "born_charges_e": null, "infrared_active_frequencies_cm-1": null, "permittivity_that_each_adds": null, "other_optical_frequencies_cm-1": null, "highest_polar_longitudinal_frequency_cm-1": null}, "structure": {"origin_choice": 2, "cell": {"a": 3.925, "b": 18.196, "c": 10.542}, "sites": [["La", "2a", 0.25, 0.25, 0.2282], ["La", "4e", 0.25, 0.0845, 0.5898], ["La", "4e", 0.25, 0.6362, 0.0164], ["V", "2b", 0.25, 0.75, 0.3129], ["V", "4e", 0.25, 0.055, 0.2492], ["O", "2b", 0.25, 0.75, 0.898], ["O", "4e", 0.25, 0.1278, 0.1174], ["O", "4e", 0.25, 0.5021, 0.3942], ["O", "4e", 0.25, 0.6514, 0.2942], ["Se", "2a", 0.25, 0.25, 0.5346], ["Se", "2a", 0.25, 0.25, 0.8624], ["Se", "4e", 0.25, 0.0158, 0.856], ["Se", "4e", 0.25, 0.6304, 0.6439]], "relaxed_in": "r²SCAN", "starting_structure": "a measured one from the Crystallography Open Database"}, "ground_state": {"method": "r²SCAN", "program": "dft", "energy_above_hull_meV_per_atom": 0, "magnetic_order": "ferromagnetic", "kind_of_order_is_decided_in_this_method": false}, "notes_on_the_results": {"notes": ["No permittivity is given. Perturbation theory here doesn't take r²SCAN with spin, so the crystal was relaxed again in PBEsol+U, with a U of 2.4 eV on V. These results are for that crystal, and the structure that is given is the one from which it began. The new cell is 3.4% smaller. In PBEsol+U the crystal has no gap, so it screens a steady field completely.", "The crystal has no gap in r²SCAN, and a separate run found one of 0.58 eV in HSE06. That gap is from a start with the d or f orbitals filled another way, which ends 4 meV per atom below the usual start, with no atom moved. A run from such a start needn't keep the magnetic order.", "The remaining notes are on the crystal's structure and ground state.", "The magnetic order is undecided, since the lowest states are too close to rank with confidence.", "The ground state's Fermi level lies about 0.2 eV above a gap of about 0.5 eV, with 2 electrons between them for every 42 atoms."]}, "run_times": {"this_property": ["PBEsol+U single point, 4 runs (42 atoms, 16 k-points, spin-polarised): 98 s to 5.0 min each on 4 vCPUs (AMD EPYC), summing to 15 min.", "PBEsol+U single point (42 atoms, 144 k-points, spin-polarised): 4.6 min on 16 vCPUs (Intel Xeon).", "PBEsol+U search for the lowest filling of the orbitals (42 atoms, 6 k-points, spin-polarised, light settings): 3.5 min on 16 vCPUs (AMD EPYC).", "PBEsol+U relaxation (42 atoms, 48 k-points, spin-polarised, 11 steps): 23 min on 16 vCPUs (Intel Xeon).", "PBEsol+U single point with band energies (42 atoms, 144 k-points, bands at 96 k-points, spin-polarised): 3.5 min on 32 vCPUs (AMD EPYC).", "PBEsol+U single point with band energies (42 atoms, 144 k-points, bands at 4 k-points, spin-polarised): 6.3 min on 16 vCPUs (AMD EPYC).", "Together these used 13 vCPU-hours."]}}